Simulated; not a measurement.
{"formula": "YbLuRh4", "space_group": "F-43m", "property": "relaxed structure and formation energy", "method": {"name": "r²SCAN", "program": "our DFT code", "known_error": "On alloys and other crystals with few anions or none in our tests, it missed measured formation enthalpies by 0.05 eV per atom and volumes by 1.5% on average. Its competing phases and elements may have used any of our builds. Put on one zero, their energies agreed within 0.13 meV per atom in nine of ten, but about one magnetic run in fifty ended in another state."}, "notes": ["A learned potential took the relaxation's first steps, and DFT finished it. No distortion of lower symmetry was looked for, except any that an order of spins or orbitals brings, so the crystal may be unstable against one.", "The values with spin–orbit coupling rest on a further run, with no atom moved and the spins started along c. All the others leave it out. In our tests on six compounds, our DFT code and VASP differed by 0.01 eV per atom on average in the coupling's effect on the formation energy.", "The hull is built from a list of measured and predicted phases of these elements, in the same method. Most of those were relaxed by a learned potential and then loosely by DFT, which in a few left the potential's cell as it was.", "In our tests the cohesive energies of 22 transition metals missed by 0.4 eV per atom on average, and a compound carries its elements' errors in proportion.", "The states at the Fermi level are averaged over about 0.1 eV.", "The formation energy is relative to fcc Yb, hcp Lu (ferromagnetic in r²SCAN, unlike the real metal; the moments lower that metal by about 25 meV per Lu atom) and fcc Rh.", "Our list of phases has no other structure of this formula, so none was compared.", "r²SCAN binds trivalent Yb too weakly, by about 0.6 eV for each Yb atom beyond its usual error, and divalent YbCl₂ by 0.4, in our tests against measurement. It also puts Yb's filled 4f levels too high, which narrows the gap of a compound of divalent Yb or closes it.", "r²SCAN can give a metal moments that are too large, or that the real one lacks, and can choose the wrong order."], "caution": "Some of these results are doubtful; see the notes after them.", "values": {"formation_energy_eV_per_atom": -0.716, "energy_above_hull_meV_per_atom": 2, "cohesive_energy_eV_per_atom": 5.4, "band_gap_eV": 0.0, "states_at_fermi_level_per_eV_per_atom": 1.4, "unenhanced_sommerfeld_coefficient_mJ_per_K2_per_mol_of_atoms": 3.31, "density_g_per_cm3": 12.27, "volume_Å3_per_atom": 17.13, "magnetic_order": "antiferromagnetic", "kind_of_order_is_decided_in_this_method": false, "net_moment_μB_per_formula_unit": 0.0, "formation_energy_with_spin_orbit_eV_per_atom": -0.732, "band_gap_with_spin_orbit_eV": 0.0, "states_at_fermi_level_with_spin_orbit_per_eV_per_atom": 2.02, "dimensions_of_bonding": 3, "is_polar": false, "nearest_neighbours_Å": {"Rh–Rh": 2.63, "Lu–Rh": 3.08, "Yb–Rh": 3.08}, "neighbours": {"Yb": "12 Rh at 3.08 Å and 4 Lu at 3.22 Å", "Lu": "12 Rh at 3.08 Å and 4 Yb at 3.22 Å", "Rh": "6 Rh at 2.63 Å, 3 Lu at 3.08 Å and 3 Yb at 3.08 Å [icosahedron]"}, "lowest_mixture_of_other_formulas": [{"formula": "YbLu3Rh8", "space_group": "R3m", "share_of_atoms": 0.667, "formation_energy_eV_per_atom": -0.756, "structure_is_by_analogy": true}, {"formula": "YbRh2", "space_group": "Fd-3m", "share_of_atoms": 0.333, "formation_energy_eV_per_atom": -0.643, "structure_is_from": "the Materials Project"}], "energy_above_that_mixture_meV_per_atom": 2}, "structure": {"cell": {"a": 7.435}, "sites": [["Yb", "4a", 0, 0, 0], ["Lu", "4c", 0.25, 0.25, 0.25], ["Rh", "16e", 0.6249, 0.6249, 0.6249]], "relaxed_in": "r²SCAN", "before_relaxation": {"source": "a guess, made by putting other elements into another crystal's structure, and relaxing or resizing it with learned potentials", "space_group": "F-43m", "cell": {"a": 7.428}, "sites": [["Yb", "4a", 0, 0, 0], ["Lu", "4c", 0.25, 0.25, 0.25], ["Rh", "16e", 0.625, 0.625, 0.625]]}}, "notes_on_the_results": {"notes": ["The relaxed crystal is itself among the listed phases, one built by analogy with a form of CaLuRh₄.", "The magnetic order is undecided, since the lowest states are too close to rank with confidence.", "Spin–orbit coupling's change in the states at the Fermi level is so large that it may come from a sharp peak in the density of states, and is then unreliable.", "Spin–orbit coupling takes its largest spin moment from 0.36 to 0.24 μB."]}, "run_times": {"relaxation_and_ground_state": ["The learned potential PET-MAD, first guess at the structure, which DFT may not use (6 atoms): 13 s on 4 vCPUs (AMD EPYC).", "Our DFT code, r²SCAN single point, 5 runs: from 4 s (6 atoms, 432 k-points, light settings) to 29 s (12 atoms, 216 k-points, spin-polarised, light settings) on 4 vCPUs (AMD EPYC), summing to 68 s.", "Our DFT code, r²SCAN relaxation (6 atoms, 7×7×7 k-mesh, 5 steps): 5 s on 4 vCPUs (AMD EPYC).", "Our DFT code, r²SCAN single point, 6 runs (6 atoms, spin-polarised): from 19 s (432 k-points, light settings) to 60 s (1,024 k-points) on 4 vCPUs (AMD EPYC), summing to 4.4 min.", "Our DFT code, r²SCAN single point, 2 runs (12 atoms, spin-polarised): 2.2 min (216 k-points, light settings) and 2.2 min (512 k-points) on 16 vCPUs (Intel Xeon).", "Our DFT code, r²SCAN single point with band energies (12 atoms, 512 k-points, bands at 123 k-points, spin-polarised): 5.3 min on 16 vCPUs (Intel Xeon).", "Our DFT code, r²SCAN single point with density of states (12 atoms, 108 k-points, 864-point k-mesh for the density of states, spin-polarised): 1.9 min on 16 vCPUs (Intel Xeon).", "Our DFT code, r²SCAN+SOC single point with density of states (12 atoms, 108 k-points, 864-point k-mesh for the density of states): 48 min on 16 vCPUs (Intel Xeon).", "Together these used 16 vCPU-hours."]}}